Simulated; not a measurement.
{"formula": "CaZnHf2N4", "space_group": "Cmcm", "property": "spin–orbit splittings at the band edges", "method": {"name": "r²SCAN with spin–orbit coupling", "program": "dft", "known_error": "In our tests on 11 semiconductors with no atom heavier than tellurium, r²SCAN's split-off energies were typically 5% under the measured ones (in Carrier and Wei, arXiv:cond-mat/0403409), while its gaps are usually too narrow, and its spin splittings have had only one test against measurement (Sakano et al., arXiv:1205.3005)."}, "notes": ["The bands, and so the gap, were made self-consistent with spin–orbit coupling, with no atom moved.", "The crystal has an inversion, which with time reversal keeps every level twofold, so no band's spins are split.", "Coordinates of k are in the reciprocal axes of the conventional cell."], "structure": {"cell": {"a": 3.261, "b": 10.864, "c": 11.288}, "sites": [["Ca", "4c", 0, 0.1016, 0.25], ["Zn", "4c", 0, 0.8375, 0.25], ["Hf", "8f", 0, 0.3669, 0.0507], ["N", "4a", 0, 0, 0], ["N", "4c", 0, 0.4402, 0.25], ["N", "8f", 0, 0.2608, 0.6049]], "relaxed_in": "r²SCAN", "starting_structure": "a calculated one from the Alexandria database"}, "values": {"r²SCAN_gap_without_the_coupling_eV": 0.99, "r²SCAN_gap_with_the_coupling_eV": 0.99, "valence_top_at": "Γ", "conduction_bottom_at": "zone-boundary point k = (0, 1, 0)", "valence_spin_splitting_meV": 0, "valence_spin_splitting_coefficient_α_eV_Å": 0, "conduction_spin_splitting_meV": 0, "conduction_spin_splitting_coefficient_α_eV_Å": 0}, "ground_state": {"method": "r²SCAN", "program": "dft", "energy_above_hull_meV_per_atom": 57, "magnetic_order": "none"}, "notes_on_the_results": {"notes": ["Without the coupling, neither edge is a threefold level that lies clear of the other bands, so no split-off energy is given.", "The remaining notes are on the crystal's structure and ground state.", "At its size, the gap in r²SCAN is typically 20 to 40% too narrow, by our tests, and can be under half the real one."]}, "run_times": {"this_property": ["r²SCAN+SOC single point with band energies (16 atoms, 80 k-points, with a search for the band edges over many further k-points): 32 s on 16 vCPUs (AMD EPYC)."]}}